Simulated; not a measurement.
{"formula": "Ti2Pd2AlSb", "space_group": "I-42d", "property": "Mössbauer parameters", "of": {"nucleus": "121Sb"}, "method": {"name": "r²SCAN", "program": "dft", "known_error": "In our tests its isomer shifts missed 16 measured ones by 0.5 mm/s on average, and its quadrupole couplings missed 83 measured ones of various elements, three of them Sb's, by 10% in the median."}, "notes": ["The parameters are for atoms at rest. Velocities are for the γ ray of 37.13 keV. The coupling is eQVzz, for the ground level's tabulated quadrupole moment Q of −543 mb (Stone, IAEA, INDC(NDS)-0833, 2021).", "The isomer shift is against InSb, from the density at the nucleus by a straight line that is fitted to the measured shifts of 16 sites. In our tests that line put InSb itself at +0.47 mm/s, and not at zero. How well it ranks similar crystals hasn't been tested.", "Spin–orbit coupling is left out, which can move the gradients at and beside Sb. In our tests it moved some heavy elements' by next to nothing, and Bi's in Bi₂Se₃ by over half.", "The remaining notes are on the crystal's structure and ground state.", "In an intermetallic compound, boride, carbide or silicide of a transition metal, the gap in r²SCAN can be too wide as well as too narrow."], "structure": {"cell": {"a": 6.075, "c": 12.145}, "sites": [["Ti", "8c", 0, 0, 0.2448], ["Pd", "8d", 0.2383, 0.25, 0.125], ["Al", "4a", 0, 0, 0], ["Sb", "4b", 0, 0, 0.5]], "relaxed_in": "r²SCAN", "starting_structure": "a calculated one from the Open Quantum Materials Database"}, "values": {"sites": {"Sb": {"isomer_shift_mm_per_s": 2.17, "quadrupole_coupling_mm_per_s": -0.51, "Vzz_1e21_V_per_m2": 1.17, "asymmetry": 0, "Vzz_axis": "along c"}}}, "ground_state": {"method": "r²SCAN", "program": "dft", "energy_above_hull_meV_per_atom": 59, "magnetic_order": "none"}, "notes_on_the_results": {"notes": ["By Löwdin's projections, Sb's valence shell holds 1.57 s and 3.82 p electrons, of which the p orbital along the axis of Vzz holds 1.28 electrons, and the two across it 1.27 each on average. These counts move charge from anions to cations, so they compare only between sites with like neighbours, and to about 0.03 electron. In our tests an imbalance of under 0.2 electron followed the gradient poorly. In a few test crystals an s electron was worth about −19 mm/s of shift, and a p electron +1."]}, "run_times": {"this_property": ["r²SCAN single point with electric field gradients (12 atoms, 200 k-points): 18 s on 4 vCPUs (AMD EPYC).", "r²SCAN single point (12 atoms, 200 k-points): 28 s on 4 vCPUs (AMD EPYC).", "Together these used 3.1 vCPU-minutes."]}}